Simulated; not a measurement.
{"formula": "K2Sc2PaS6", "space_group": "C2/m", "property": "electric field gradients and quadrupole couplings", "method": {"name": "r²SCAN+rVV10", "program": "dft", "known_error": "In our tests on 74 crystals, none a known magnet or with a U, 83 quadrupole couplings lay typically 10% from the measured ones, but small ones can be far off, and in four salts with nearly degenerate d orbitals Fe's Mössbauer splittings were mostly 1.6 to 3 times too large."}, "notes": ["The gradients are for atoms at rest. Vzz is the tensor's principal value of largest size. A coupling is the size of eQVzz/h, for the isotope's tabulated quadrupole moment Q (Stone, IAEA, INDC(NDS)-0833, 2021). A site's number counts its element's sites in the structure's order.", "Spin–orbit coupling is left out, which can move the gradients at and beside Pa. In our tests it moved some heavy elements' by next to nothing, and Bi's in Bi₂Se₃ by over half.", "The gradients are those of the magnetic state, whose order, uneven filling of the orbitals or slight distortion can give a site a gradient or an asymmetry that the structure's symmetry forbids. Where it makes a site's atoms differ, the largest is given. An NQR line leaves out the hyperfine field of that order, which would split it.", "The remaining notes are on the crystal's structure and ground state.", "Few compounds of Pa have been made, so a missing competing phase is likelier than usual.", "A partly filled 5f shell has several states in r²SCAN, and a calculation can end in one that is up to 0.1 eV per atom above the lowest, with another gap and another ranking of the magnetic orders.", "r²SCAN puts the filled 5f levels of protactinium too high and the empty ones too low, so the real gap may be much wider than r²SCAN's.", "The ground state's two gaps alone don't show whether spin–orbit coupling has inverted the bands.", "With spin–orbit coupling a gap in r²SCAN+rVV10 is usually too narrow, unless the bands are inverted, so it needn't be nearer the real one than the gap without.", "r²SCAN+rVV10 can choose the wrong magnetic order, or give one to a crystal that really has none."], "caution": "The crystal's structure or ground state is in some doubt; see the notes after the results.", "structure": {"cell": {"a": 6.657, "b": 11.61, "c": 7.717, "beta": 106.7}, "sites": [["K", "4g", 0, 0.1657, 0], ["Sc", "4h", 0, 0.3334, 0.5], ["Pa", "2c", 0, 0, 0.5], ["S", "4i", 0.2815, 0, 0.3056], ["S", "8j", 0.2358, 0.1732, 0.6935]], "relaxed_in": "r²SCAN+rVV10", "starting_structure": "a calculated one from the Alexandria database"}, "values": {"sites": {"K": {"Vzz_1e21_V_per_m2": -2.04, "asymmetry": 0.01, "isotope": "39K", "quadrupole_coupling_size_MHz": 2.97, "highest_NQR_line_MHz": 1.49}, "Sc": {"Vzz_1e21_V_per_m2": 0.53, "asymmetry": 0.36, "Vzz_axis": "at 62° to its shortest bond (to S)", "isotope": "45Sc", "quadrupole_coupling_size_MHz": 2.82, "highest_NQR_line_MHz": 0.596}, "Pa": {"Vzz_1e21_V_per_m2": null}, "S1": {"Vzz_1e21_V_per_m2": -2.43, "asymmetry": 0.27, "isotope": "33S", "quadrupole_coupling_size_MHz": 4.09, "highest_NQR_line_MHz": 2.07}, "S2": {"Vzz_1e21_V_per_m2": -2.0, "asymmetry": 0.46, "isotope": "33S", "quadrupole_coupling_size_MHz": 3.35, "highest_NQR_line_MHz": 1.73}}}, "ground_state": {"method": "r²SCAN+rVV10", "program": "dft", "energy_above_hull_meV_per_atom": 19, "magnetic_order": "ferromagnetic", "kind_of_order_is_decided_in_this_method": false}, "notes_on_the_results": {"notes": ["In 10²¹ V/m², Vzz comes out as +17.2 (asymmetry 0.03) at Pa. That isn't given as a value, since the f shell may be partly filled, and this calculation can't be relied on for which of its orbitals are filled.", "The remaining notes are on the crystal's structure and ground state.", "The ground state's moments on protactinium are the spins alone, without the orbital moments that spin–orbit coupling brings. The real moments on protactinium, and their order, may be quite different, or they may vanish.", "The magnetic order is undecided, since the lowest states are too close to rank with confidence."]}, "run_times": {"this_property": ["r²SCAN+rVV10 single point with electric field gradients (11 atoms, 160 k-points, spin-polarised): 27 s on 16 vCPUs (AMD EPYC)."]}}